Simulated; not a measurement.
{"formula": "LaIrAl", "space_group": "Pnma", "property": "Bader charges", "method": {"name": "r²SCAN, with Bader's analysis of the density", "program": "our DFT code", "known_error": "In our tests on over 100 crystals, our DFT code's and VASP's mean charges of an element differed by 0.01 e in the median, and by about 0.3 e at most, in perchlorates, where our DFT code's match a calculation with all the electrons."}, "notes": ["A Bader charge is not an oxidation state: in a salt it's usually smaller, and in an alloy it also counts how the atoms share the space.", "Our own script averages the atoms' charges, and gives any maximum of the density on a bond between two like atoms of a non-metal or metalloid to those atoms.", "Electrons between the atoms, as in an electride, count as an atom's unless the density has a maximum there.", "The values leave out spin–orbit coupling."], "values": {"mean_charges_e": {"La": 1.38, "Ir": -2.78, "Al": 1.4}, "mean_basin_volumes_Å3": {"La": 20.9, "Ir": 32.0, "Al": 10.1}}, "structure": {"cell": {"a": 7.178, "b": 4.281, "c": 8.208}, "sites": [["La", "4c", 0.0368, 0.25, 0.1811], ["Ir", "4c", 0.2762, 0.25, 0.8847], ["Al", "4c", 0.131, 0.25, 0.5585]], "relaxed_in": "r²SCAN", "starting_structure": "a calculated one from the Alexandria database"}, "ground_state": {"method": "r²SCAN", "program": "our DFT code", "energy_above_hull_meV_per_atom": 0, "magnetic_order": "none"}, "run_times": {"this_property": ["Our DFT code, r²SCAN single point with Bader charges (12 atoms, 360 k-points): 15 s on 16 vCPUs (AMD EPYC)."]}}